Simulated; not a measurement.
{"formula": "Hf4AuSiC2", "space_group": "P-6m2", "property": "plasma frequency and Fermi velocity", "method": {"name": "r²SCAN", "program": "The DFT code and BoltzTraP2 26.3.1", "known_error": "In our tests on 28 metals, its plasma frequencies missed the measured ones by 13% in the median and were mostly too high, most of all in the magnets Fe and FeSn, at 1.7 and 2.6 times the measured."}, "notes": ["BoltzTraP2 interpolated the bands from 924 irreducible k-points. The sums over the Fermi surface are at 300 K, without spin–orbit coupling. The plasma frequency is Drude's, unscreened. All electrons are taken to have one mean free path λ, which isn't calculated. Correlations that make electrons heavier are left out."], "values": {"plasma_frequency_eV": 3.44, "rms_fermi_velocity_1e5_m_per_s": 4.08, "resistivity_times_mean_free_path_1e-16_ohm_m2": 19.0, "lowest_plasma_frequency_eV": 2.26, "highest_plasma_frequency_eV": 3.89, "resistivity_times_mean_free_path_along_best_axis_1e-16_ohm_m2": 15.4, "resistivity_times_mean_free_path_along_worst_axis_1e-16_ohm_m2": 35.5}, "structure": {"cell": {"a": 3.281, "c": 13.671}, "sites": [["Hf", "2g", 0, 0, 0.3491], ["Hf", "2h", "1/3", "2/3", 0.1631], ["Au", "1a", 0, 0, 0], ["Si", "1d", "1/3", "2/3", 0.5], ["C", "2i", "2/3", "1/3", 0.2567]], "relaxed_in": "r²SCAN", "starting_structure": "a calculated one from the Open Quantum Materials Database"}, "ground_state": {"method": "r²SCAN", "program": "dft", "energy_above_hull_meV_per_atom": 99, "magnetic_order": "none"}, "notes_on_the_results": {"notes": ["The plasma frequency is 3.89 eV in the ab plane and 2.26 along c, with a root mean square of 3.44. On their own k-mesh, these sums have 0.43 states per eV and atom at the Fermi level.", "The resistivity times λ is 15.4 × 10⁻¹⁶ Ω m² in the ab plane and 35.5 along c, with a harmonic mean of 19.0."]}, "run_times": {"this_property": ["r²SCAN single point with band energies, 2 runs (8 atoms, 432 k-points): 19 s (bands at 72 k-points) and 39 s (bands at 132 k-points) on 4 vCPUs (Intel Xeon).", "r²SCAN single point with band energies, 5 runs (8 atoms, 432 k-points): from 12 s to 39 s (both of those: bands at 320 k-points) on 16 vCPUs (Intel Xeon), summing to 2.1 min.", "BoltzTraP2, band interpolation and Boltzmann transport, 4 runs (8 atoms, 5 bands): from 5 s (72 irreducible k-points) to 13 s (924 irreducible k-points) on 4 vCPUs (AMD EPYC), summing to 31 s.", "Together these used 39 vCPU-minutes."]}}